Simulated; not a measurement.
{"formula": "CaCo2AsN", "space_group": "Cmcm", "property": "relaxed structure and formation energy", "method": {"name": "r²SCAN", "program": "dft", "known_error": "On magnetic metals in our tests, it missed measured formation enthalpies by 0.08 eV per atom and volumes by 2% on average. Its competing phases and elements may have used any of our builds. Put on one zero, their energies agreed within 0.13 meV per atom in nine of ten, but about one magnetic run in fifty ended in another state."}, "notes": ["A learned potential took the relaxation's first steps, and DFT finished it. No distortion of lower symmetry was looked for, except any that an order of spins or orbitals brings, so the crystal may be unstable against one.", "The hull is built from a list of measured and predicted phases of these elements, in the same method. Most of those were relaxed by a learned potential and then loosely by DFT, which in a few left the potential's cell as it was.", "In our tests the cohesive energies of 22 transition metals missed by 0.4 eV per atom on average, and a compound carries its elements' errors in proportion.", "The states at the Fermi level are averaged over about 0.1 eV.", "Our list of phases has no other structure of this formula, so none was compared.", "r²SCAN can give a metal moments that are too large, or that the real one lacks, and can choose the wrong order."], "values": {"formation_energy_eV_per_atom": -0.576, "energy_above_hull_meV_per_atom": 0, "cohesive_energy_eV_per_atom": 4.42, "band_gap_eV": 0.0, "states_at_fermi_level_per_eV_per_atom": 0.6, "unenhanced_sommerfeld_coefficient_mJ_per_K2_per_mol_of_atoms": 1.42, "density_g_per_cm3": 6.02, "volume_Å3_per_atom": 13.61, "magnetic_order": "antiferromagnetic", "kind_of_order_is_decided_in_this_method": true, "net_moment_μB_per_formula_unit": 0.0, "dimensions_of_bonding": 3, "is_polar": false, "nearest_neighbours_Å": {"Co–N": 1.77, "Co–As": 2.36, "Ca–N": 2.54}, "neighbours": {"Ca": "4 N at 2.54 Å, 3 As (1 at 2.99 and 2 at 3.08 Å) and 4 Co at 3.04 Å", "Co": "1 N at 1.77 Å, 3 As (1 at 2.36 and 2 at 2.41 Å) and 3 Co (1 at 2.72 and 2 at 2.78 Å) [CoNAs₃ tetrahedron, angles 98 to 116°]", "As": "6 Co (2 at 2.36 and 4 at 2.41 Å) and 3 Ca (1 at 2.99 and 2 at 3.08 Å)", "N": "2 Co at 1.77 Å (180° apart) and 4 Ca at 2.54 Å"}, "shortest_distances_of_other_pairs_Å": {"Ca–Ca": 3.52}, "lowest_mixture_of_other_formulas": [{"formula": "Ca2AsN3", "space_group": "Cmce", "share_of_atoms": 0.4, "formation_energy_eV_per_atom": -0.808, "structure_is_by_analogy": true}, {"formula": "Co", "share_of_atoms": 0.367}, {"formula": "CaAs", "space_group": "P-62m", "share_of_atoms": 0.133, "formation_energy_eV_per_atom": -1.288, "structure_is_from": "the Materials Project"}, {"formula": "CoAs2", "space_group": "P2_1/c", "share_of_atoms": 0.1, "formation_energy_eV_per_atom": -0.277, "structure_is_from": "the Materials Project"}], "energy_above_that_mixture_meV_per_atom": -54}, "structure": {"cell": {"a": 3.655, "b": 10.924, "c": 6.816}, "sites": [["Ca", "4c", 0, 0.4594, 0.25], ["Co", "8f", 0, 0.1593, 0.0507], ["As", "4c", 0, 0.7328, 0.25], ["N", "4a", 0, 0, 0]], "relaxed_in": "r²SCAN", "before_relaxation": {"source": "a calculated one, made by putting other elements into a structure from the Materials Project or the Crystallography Open Database and relaxing it with the learned potential PET-OMat", "space_group": "Cmcm", "cell": {"a": 3.712, "b": 10.848, "c": 6.753}, "sites": [["Ca", "4c", 0, 0.4584, 0.25], ["Co", "8f", 0, 0.1581, 0.0519], ["As", "4c", 0, 0.7314, 0.25], ["N", "4a", 0, 0, 0]]}}, "notes_on_the_results": {"notes": ["Through its 3 As and 4 N, Ca shares faces with 2 Ca, edges with 2 Ca and 10 Co, and corners with 8 Ca and 6 Co. Through its 3 As and 1 N, Co shares edges with 5 Ca and 3 Co, and corners with 3 Ca and 10 Co (Co–N/As–Co 98 to 180°).", "The formation energy is relative to fcc Ca, ferromagnetic fcc Co (lower in r²SCAN than its usual form), black As (not its usual form) and N₂ molecules.", "The relaxed crystal is itself among the listed phases, one from Alexandria."]}, "run_times": {"relaxation_and_ground_state": ["The learned potential PET-OMat, first guess at the structure, which DFT may not use (10 atoms): 8 s on 4 vCPUs (AMD EPYC).", "r²SCAN single point, 7 runs (10 atoms): from 13 s (324 k-points, light settings) to 35 s (324 k-points, spin-polarised, light settings) on 4 vCPUs (AMD EPYC), summing to 2.6 min.", "r²SCAN single point, 12 runs (spin-polarised): from 12 s (10 atoms, 324 k-points, light settings) to 30 s (20 atoms, 336 k-points) on 16 vCPUs (AMD EPYC), summing to 3.9 min.", "r²SCAN relaxation, 7 runs (spin-polarised): from 20 s (10 atoms, 300 k-points, 7 steps) to 46 s (10 atoms, 300 k-points, 6 steps) on 16 vCPUs (AMD EPYC), summing to 3.6 min.", "r²SCAN single point (20 atoms, 162 k-points, spin-polarised, light settings): 45 s on 16 vCPUs (AMD EPYC).", "r²SCAN single point with band energies (20 atoms, 336 k-points, bands at 167 k-points, spin-polarised): 84 s on 16 vCPUs (AMD EPYC).", "Together these used 2.7 vCPU-hours."]}}